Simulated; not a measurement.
{"subject": "A step of wet etching: the Si–Si bond of SiH₂(SiH₃)–SiH₃, attacked in water by H₂F₃⁻, with 3 further water molecules", "context": "The cluster is a free molecule that stands for one site of silicon, with no lattice to hold it. The etchant is met in concentrated HF. Clusters and etchants are crossed systematically, so this needn't be a workable etch, and one step's rate isn't a film's etch rate.", "cluster_smiles": "[SiH3][SiH2:1][SiH3:2]", "etchant_smiles": "[F-:3].F.F", "numbered_atoms": "1 is the centre, 2 leaves it, and 3 or an atom like it attacks. Protons on N, O, S and halogens are free to move, so the names are of the starting forms.", "total_charge": -1, "method": {"search": "A learned potential (OrbMol-v2), with a correction for the solvent that we fitted to DFT, searched at random for the complexes, intermediates and saddles, with protons passing directly or by way of the other molecules. It kept only paths on which the named etchant breaks the named bond, though a water may bind the centre too, and which leave the cluster's other bonds whole. So an attack by another of the molecules, on another bond or on a capping group may be faster. Most of that search ran on a quicker network that we taught to copy the potential, which then refined the lowest. All structures are closed shells, so no path by way of radicals, or of the solid's own electrons and holes, was searched.", "structures_and_vibrations": "B3LYP-D4 in PySCF, in a C-PCM continuum of water with SMD's radii (but at least 2 Å for metals), then converged the lowest candidates, followed each saddle downhill to both its ends by relaxations in short steps, and gave the vibrations, by differences of its forces. Its basis is def2-SVP on H to F, and def2-TZVP on heavier atoms without the main groups' f functions, with diffuse functions on N, chalcogens and halogens. Every structure, vibration and energy here is from DFT or beyond. ", "energies": "Final energies are single points by PySCF, in the def2-TZVPD basis with density fitting, in SMD's continuum of water at 25 °C, with SMD18's radii for Br and I and at least 2 Å for each metal. Elements past Kr have def2's scalar-relativistic core potentials, and there is no other relativity, no spin–orbit coupling and no counterpoise correction. The second continuum is C-PCM, with 1.2 times the van der Waals radii (1.32 Å for H, and at least 2.4 Å for metals) and no surface tensions. The values in a vacuum are on the same structures. There most ions with two or more negative charges don't bind their last electrons, which only the basis holds in. CCSD(T) is a composite estimate of its basis limit in a vacuum, with ωB97M-V's solvation energy added: Hartree–Fock in quadruple zeta, MP2's correlation extrapolated from triple and quadruple zeta (both by PySCF), and Psi4's DLPNO-CCSD(T) less its local MP2 in triple zeta, with its normal cut-offs, but for a tight one on pairs and looser ones on triples. The bases are jun-cc-pV(n+d)Z for H, B to F and Al to Cl, cc-pwCVnZ for the d block, and aug-cc-pwCVnZ less its highest diffuse shell for the heavier p block, with core potentials from Cu on. The d block's outer cores and the heavier p block's d shells are correlated, and other cores are frozen. On 14 small reactions of ours, the local approximation was 0.014 eV (0.6% of their mean size) from canonical CCSD(T) on average, and at most 0.04 eV (3%), and bound every complex a little too weakly.", "charges_and_bond_orders": "Charges, Wiberg's bond orders (both in intrinsic atomic orbitals) and frontier levels are ωB97M-V's in SMD. Atoms are numbered by their lines in that point's own structure, and angles are in degrees.", "free_energies": "A free energy adds to each method's energy the zero-point and thermal terms of a rigid rotor and harmonic oscillator, with Grimme's free-rotor entropy for soft modes, at 1 mol/L. Each state is the lowest arrangement that was found for it, with no symmetry number or entropy of conformers, so values are for one bond. Changes of conformer and of hydrogen bonds, the moves of protons away from an intermediate's centre or within the reactants' and products' complexes, and a metal's uptake of water are all taken to be fast.", "barriers_and_rates": "The barrier is the largest rise in free energy along the path, from the separate reactants, their complex, or any intermediate that is reached before that rise's top. B3LYP-D4, with estimated thermal terms, judges which minima off the path are so reached. But where such a minimum seemed deep enough to raise the barrier, and its way in lay within about 30 kJ/mol of that top, ωB97M-V at 25 °C settles it for all methods. Every method's barrier is along the path that is lowest by ωB97M-V, which needn't be its own lowest. Rates are Eyring's, with no tunnelling or recrossing. The continuum is that of pure water at 25 °C at every temperature, which is a rough stand-in for a hot or concentrated bath, and its own entropy is counted in the energy. Bringing molecules together costs a gas's entropy here, so a barrier from the separate reactants probably grows too fast with temperature, by roughly 15 kJ/mol in 100 K, and these rates give no reliable activation energy."}, "known_errors": "These calculations missed their check against measurements, in every method. On 31 measured rates of molecules in water, ωB97M-V's barriers are 13 kJ/mol (17%) off on average, which is over a hundredfold in rate. It orders 49 of 53 clearly different pairs of molecules' rates rightly, but its differences are about as far off as the measured ones are large. Against 19 etch rates of Si, Ge and their compounds, each taken as one site's barrier, it's 27 kJ/mol (30%) off, and orders only 16 of 21 clear pairs rightly, so it doesn't predict selectivities. Its 22 activation energies are 30 kJ/mol (51%) too low on average. No molecule tested an oxidation, fluoride's attack on Si, or any bond of Si or Ge but Si–O, and nothing tested HfO₂, ZrO₂, a low-k film or any III–V compound but AlN. For Si–Si and Si–H bonds, ωB97M-V's barriers are 4 kJ/mol (5%) off on average against five etch rates of silicon, in baths with no oxidant. In our own tests, three new searches in place of the one, with an earlier and less thorough way of following them up, moved 102 barriers by 4 kJ/mol (6%) on average, 13 of them by over 10, and by at most 26. Converging and vibrating the structures again in a triple-zeta basis on every atom moved 21 smaller cases' barriers by 1.2 kJ/mol (1.4%) on average, and by at most 4. The forces leave out the grid's response. Adding it, on a finer grid, moved 34 structures' free energies by 0.3 kJ/mol on average (0.4% of a typical barrier), and by at most 3.", "separate_reactants": {"about": "The zero of every level is the cluster alone at 1 mol/L, and the etchant together with its waters at 1 mol/L, each in the continuum.", "cluster": {"centre": "Si2", "centre's_charge": 0.2, "centre's_neighbours": [{"atoms": "Si2–Si3", "group": "SiH₃, which leaves", "length_ang": 2.348, "bond_order": 1.01, "charge": 0.4}, {"atoms": "Si2–Si1", "group": "SiH₃", "length_ang": 2.347, "bond_order": 1.01, "charge": 0.4, "angle_from_the_leaving_atom": 111}, {"atoms": "Si2–H7", "group": "H", "length_ang": 1.489, "bond_order": 0.96, "charge": -0.11, "angle_from_the_leaving_atom": 110}, {"atoms": "Si2–H8", "group": "H", "length_ang": 1.489, "bond_order": 0.96, "charge": -0.11, "angle_from_the_leaving_atom": 110}], "highest_filled_eV": -9.796, "lowest_empty_eV": 1.121}, "etchant_with_its_waters": {"molecules": "HF₂⁻ + HF + 3 H₂O", "highest_filled_eV": -11.493}}, "mechanism": "associative: the centre takes a new group, and the bond breaks afterwards", "lowest_path_found": [{"point": "the reactants' complex", "molecules": "Si₃H₈ + HF₂⁻ + HF + 3 H₂O", "free_energy_at_25_C_kJ_per_mol": {"ωB97M-V": 29.6, "PBE0-D3(BJ)": 30.3, "r²SCAN-D4": 28.8, "LC-ωPBE-D3(BJ)": 29.6, "CCSD(T)": 32.9, "ωB97M-V in C-PCM": 36.0}, "energy_without_thermal_terms_by_ωB97M-V_kJ_per_mol": -20.8, "centre": "Si2", "centre's_charge": 0.19, "centre's_neighbours": [{"atoms": "Si2–Si3", "group": "SiH₃, which leaves", "length_ang": 2.347, "bond_order": 1.01, "charge": 0.4}, {"atoms": "Si2–Si1", "group": "SiH₃", "length_ang": 2.347, "bond_order": 1.01, "charge": 0.39, "angle_from_the_leaving_atom": 110}, {"atoms": "Si2–H13", "group": "H", "length_ang": 1.484, "bond_order": 0.96, "charge": -0.11, "angle_from_the_leaving_atom": 110}, {"atoms": "Si2–H14", "group": "H", "length_ang": 1.49, "bond_order": 0.96, "charge": -0.11, "angle_from_the_leaving_atom": 109}]}, {"point": "saddle 1", "what": "Between the two ends of its descents, Si2–F6 forms, H22 moves from F6 to O8 and H23 moves from O8 to F4.", "unstable_mode_per_cm": "124i", "that_mode_mostly_changes": ["Si2–F6", "F6–H22"], "free_energy_at_25_C_kJ_per_mol": {"ωB97M-V": 70.9, "PBE0-D3(BJ)": 73.6, "r²SCAN-D4": 66.5, "LC-ωPBE-D3(BJ)": 77.3, "CCSD(T)": 86.2, "ωB97M-V in C-PCM": 81.7}, "energy_without_thermal_terms_by_ωB97M-V_kJ_per_mol": 11.8, "centre": "Si2", "centre's_charge": 0.4, "centre's_neighbours": [{"atoms": "Si2–Si3", "group": "SiH₃, which leaves", "length_ang": 2.341, "bond_order": 0.99, "charge": 0.36}, {"atoms": "Si2–Si1", "group": "SiH₃", "length_ang": 2.416, "bond_order": 0.89, "charge": 0.24, "angle_from_the_leaving_atom": 95}, {"atoms": "Si2–F6", "group": "F", "length_ang": 2.119, "bond_order": 0.18, "charge": -0.7, "hydrogen_bonds_accepted": 1, "angle_from_the_leaving_atom": 87}, {"atoms": "Si2–H13", "group": "H", "length_ang": 1.483, "bond_order": 0.92, "charge": -0.15, "angle_from_the_leaving_atom": 121}, {"atoms": "Si2–H14", "group": "H", "length_ang": 1.486, "bond_order": 0.93, "charge": -0.14, "angle_from_the_leaving_atom": 118}], "other_changing_bonds": [{"atoms": "F4–H23", "length_ang": 1.105, "bond_order": 0.44}, {"atoms": "F6–H22", "length_ang": 1.469, "bond_order": 0.18}, {"atoms": "O8–H22", "length_ang": 1.024, "bond_order": 0.66}, {"atoms": "O8–H23", "length_ang": 1.251, "bond_order": 0.39}]}, {"point": "intermediate 1", "what": "an adduct", "molecules": "Si₃H₈F⁻ + 2 HF + 3 H₂O", "free_energy_at_25_C_kJ_per_mol": {"ωB97M-V": 64.4, "PBE0-D3(BJ)": 68.4, "r²SCAN-D4": 62.2, "LC-ωPBE-D3(BJ)": 74.5, "CCSD(T)": 78.4, "ωB97M-V in C-PCM": 73.9}, "energy_without_thermal_terms_by_ωB97M-V_kJ_per_mol": 5.2, "centre": "Si2", "centre's_charge": 0.48, "centre's_neighbours": [{"atoms": "Si2–Si3", "group": "SiH₃, which leaves", "length_ang": 2.346, "bond_order": 0.97, "charge": 0.33}, {"atoms": "Si2–Si1", "group": "SiH₃", "length_ang": 2.452, "bond_order": 0.84, "charge": 0.2, "angle_from_the_leaving_atom": 92}, {"atoms": "Si2–F6", "group": "F", "length_ang": 1.935, "bond_order": 0.25, "charge": -0.68, "hydrogen_bonds_accepted": 1, "angle_from_the_leaving_atom": 90}, {"atoms": "Si2–H13", "group": "H", "length_ang": 1.49, "bond_order": 0.91, "charge": -0.16, "angle_from_the_leaving_atom": 118}, {"atoms": "Si2–H14", "group": "H", "length_ang": 1.489, "bond_order": 0.9, "charge": -0.17, "angle_from_the_leaving_atom": 122}]}, {"point": "saddle 2", "what": "Between the two ends of its descents, Si2–Si3 breaks, H20 moves from F4 to F5 and H23 moves from O8 to Si3.", "unstable_mode_per_cm": "508i", "that_mode_mostly_changes": ["Si3–H23", "O8–H23"], "free_energy_at_25_C_kJ_per_mol": {"ωB97M-V": 100.3, "PBE0-D3(BJ)": 107.0, "r²SCAN-D4": 97.1, "LC-ωPBE-D3(BJ)": 115.8, "CCSD(T)": 117.5, "ωB97M-V in C-PCM": 107.3}, "energy_without_thermal_terms_by_ωB97M-V_kJ_per_mol": 54.7, "centre": "Si2", "centre's_charge": 0.86, "centre's_neighbours": [{"atoms": "Si2–Si3", "group": "SiH₃, which leaves", "length_ang": 3.321, "bond_order": 0.13, "charge": -0.1}, {"atoms": "Si2–Si1", "group": "SiH₃", "length_ang": 2.351, "bond_order": 0.98, "charge": 0.35, "angle_from_the_leaving_atom": 80}, {"atoms": "Si2–F6", "group": "F", "length_ang": 1.659, "bond_order": 0.56, "charge": -0.61, "hydrogen_bonds_accepted": 0, "angle_from_the_leaving_atom": 166}, {"atoms": "Si2–H13", "group": "H", "length_ang": 1.481, "bond_order": 0.91, "charge": -0.16, "angle_from_the_leaving_atom": 63}, {"atoms": "Si2–H14", "group": "H", "length_ang": 1.475, "bond_order": 0.92, "charge": -0.16, "angle_from_the_leaving_atom": 86}], "other_changing_bonds": [{"atoms": "Si3–H23", "length_ang": 1.994, "bond_order": 0.38}, {"atoms": "F4–H20", "length_ang": 1.14, "bond_order": 0.41}, {"atoms": "F5–H20", "length_ang": 1.143, "bond_order": 0.41}, {"atoms": "O8–H23", "length_ang": 1.131, "bond_order": 0.51}]}, {"point": "the products' complex", "molecules": "Si₂H₅F₂⁻ + SiH₄ + HF + 3 H₂O", "free_energy_at_25_C_kJ_per_mol": {"ωB97M-V": -62.9, "PBE0-D3(BJ)": -28.9, "r²SCAN-D4": -46.3, "LC-ωPBE-D3(BJ)": -41.6, "CCSD(T)": -49.1, "ωB97M-V in C-PCM": -53.5}, "energy_without_thermal_terms_by_ωB97M-V_kJ_per_mol": -118.0, "centre": "Si2", "centre's_charge": 0.96, "centre's_neighbours": [{"atoms": "Si2–Si3", "group": "SiH₄, which leaves", "length_ang": 4.095, "bond_order": 0, "charge": 0.56}, {"atoms": "Si2–Si1", "group": "SiH₃", "length_ang": 2.356, "bond_order": 0.95, "charge": 0.3}, {"atoms": "Si2–F4", "group": "F", "length_ang": 1.756, "bond_order": 0.43, "charge": -0.69, "hydrogen_bonds_accepted": 0}, {"atoms": "Si2–F5", "group": "F", "length_ang": 1.852, "bond_order": 0.36, "charge": -0.65, "hydrogen_bonds_accepted": 1}, {"atoms": "Si2–H13", "group": "H", "length_ang": 1.488, "bond_order": 0.9, "charge": -0.19}, {"atoms": "Si2–H14", "group": "H", "length_ang": 1.487, "bond_order": 0.89, "charge": -0.2}]}], "barrier": {"at_25_C_kJ_per_mol": {"ωB97M-V": 100.3, "PBE0-D3(BJ)": 107.0, "r²SCAN-D4": 97.1, "LC-ωPBE-D3(BJ)": 115.8, "CCSD(T)": 117.5, "ωB97M-V in C-PCM": 107.3}, "range_over_the_methods_kJ_per_mol": 20.4, "that_range_as_percent_of_ωB97M-V's_barrier": 20, "by_ωB97M-V_it_runs": "from the separate reactants to saddle 2", "its_parts_by_ωB97M-V_kJ_per_mol": {"energy_in_a_vacuum": 25.9, "the_continuum": 28.9, "zero_point_energy": -4.6, "thermal_enthalpy": 1.3, "minus_T_times_entropy": 48.8}, "the_same_rise_by_the_structures'_B3LYP-D4_kJ_per_mol": 119.5}, "rates": [{"celsius": 25, "barrier_by_ωB97M-V_kJ_per_mol": 100.3, "log10_of_the_rate_per_second_with_1_mol_per_L_of_etchant": {"ωB97M-V": -4.8, "PBE0-D3(BJ)": -6.0, "r²SCAN-D4": -4.2, "LC-ωPBE-D3(BJ)": -7.5, "CCSD(T)": -7.8, "ωB97M-V in C-PCM": -6.0}, "log10_of_the_dilute_rate_constant_from_the_separate_reactants_by_ωB97M-V_L_per_mol_s": -4.8}, {"celsius": 80, "barrier_by_ωB97M-V_kJ_per_mol": 109.7, "log10_of_the_rate_per_second_with_1_mol_per_L_of_etchant": {"ωB97M-V": -3.4, "PBE0-D3(BJ)": -4.4, "r²SCAN-D4": -2.9, "LC-ωPBE-D3(BJ)": -5.7, "CCSD(T)": -5.9, "ωB97M-V in C-PCM": -4.4}}], "net_reaction": {"about": "That bond's reaction with the neutral reagent, between separate molecules in the continuum with no explicit water, each at 1 mol/L but for water, which is pure. Against eight measured equilibria, ωB97M-V's net reactions are 28 kJ/mol (109%) too favourable for the four in which HF replaces a borate's OH, and 6 (47%) off on average for the rest. Against the NBS tables (Wagman et al., J. Phys. Chem. Ref. Data 11, Suppl. 2, 1982), ωB97M-V in SMD hydrates a lone HF 14 kJ/mol (43%) too weakly, and a water 4 kJ/mol (16%) too strongly, which by itself makes the side with HF too high.", "smiles": "F + [SiH3][SiH2][SiH3] >> F[SiH2][SiH3] + [SiH4]", "free_energy_at_25_C_kJ_per_mol": {"ωB97M-V": -104.9, "PBE0-D3(BJ)": -81.4, "r²SCAN-D4": -97.3, "LC-ωPBE-D3(BJ)": -89.7, "CCSD(T)": -98.3, "ωB97M-V in C-PCM": -106.2}, "energy_without_thermal_terms_by_ωB97M-V_kJ_per_mol": -98.1}, "starts_in_the_search": 8783, "series": ["Si–SiH₃, with H or SiH₃ on the centre, in which what changes is the number of SiH₃ groups on the centre", "Si(SiH₃)–SiH₃, with H or OH on the centre, in which what changes is the number of OH groups on the centre", "Si(SiH₃)–SiH₃, with H or F on the centre, in which what changes is the number of F groups on the centre", "MH₂ with two M′H₃ groups, one of which leaves, in which what changes is the elements M and M′", "SiH₂(SiH₃)–SiH₃ with each etchant"], "structures_ang": {"the separate cluster": ["Si 0.111 -1.782 0.814", "Si -0.860 0.305 0.353", "Si 0.521 1.559 -1.073", "H 0.327 -2.533 -0.451", "H 1.427 -1.596 1.481", "H -0.759 -2.597 1.703", "H -2.189 0.105 -0.289", "H -1.071 1.049 1.626", "H -0.070 2.893 -1.359", "H 0.709 0.839 -2.360", "H 1.854 1.757 -0.445"], "the reactants' complex": ["Si -0.031 0.240 -2.814", "Si -0.695 -1.415 -1.288", "Si -2.945 -1.111 -0.693", "F 3.346 3.172 0.786", "F 0.472 -1.396 3.066", "F -1.335 -0.112 2.519", "O 2.591 -0.915 1.554", "O 1.923 1.322 0.168", "O -0.637 1.850 0.879", "H -0.334 1.595 -2.286", "H -0.782 0.061 -4.087", "H 1.422 0.157 -3.116", "H 0.166 -1.386 -0.079", "H -0.540 -2.752 -1.928", "H -3.177 0.282 -0.230", "H -3.809 -1.354 -1.880", "H -3.358 -2.048 0.385", "H 2.741 2.388 0.538", "H -0.440 -0.755 2.790", "H 1.805 -1.133 2.116", "H 2.677 -1.665 0.945", "H 0.974 1.508 0.400", "H 2.165 0.495 0.662", "H -0.946 1.113 1.463", "H -1.254 1.860 0.131"], "saddle 1": ["Si 0.351 -2.841 0.953", "Si -1.189 -0.988 0.771", "Si -0.272 0.236 2.543", "F 0.817 2.671 0.161", "F -0.731 1.372 -3.213", "F -2.531 0.629 0.494", "O 2.278 0.573 -0.616", "O -1.329 2.407 -0.774", "O 0.964 -0.265 -2.764", "H 0.430 -3.489 2.303", "H 1.764 -2.440 0.644", "H 0.064 -3.969 0.007", "H -0.852 -0.671 -0.638", "H -2.446 -1.736 1.032", "H 1.214 0.279 2.430", "H -0.570 -0.501 3.807", "H -0.754 1.630 2.726", "H -1.187 2.051 -1.681", "H 0.528 -1.099 -2.523", "H -0.003 0.658 -3.020", "H 1.757 1.335 -0.263", "H -1.841 1.685 -0.259", "H -0.194 2.547 -0.267", "H 1.466 0.018 -1.941", "H 2.268 -0.093 0.089"], "intermediate 1": ["Si 0.325 -1.384 2.591", "Si -1.310 -0.766 0.872", "Si -0.586 -2.494 -0.542", "F -0.759 3.280 -1.328", "F 1.130 -0.047 -2.373", "F -2.556 -0.175 -0.484", "O 1.241 2.843 0.452", "O -1.288 1.170 -2.282", "O 2.262 0.503 -0.329", "H 0.217 -0.622 3.882", "H 1.737 -1.102 2.139", "H 0.387 -2.820 3.028", "H -2.501 -1.011 1.733", "H -0.746 0.609 0.800", "H -1.025 -2.437 -1.965", "H -1.097 -3.783 0.014", "H 0.899 -2.607 -0.535", "H -0.434 0.688 -2.378", "H 2.112 -0.153 0.373", "H 1.610 0.166 -1.483", "H 0.492 3.034 -0.158", "H -1.817 0.642 -1.613", "H -1.004 2.336 -1.754", "H 1.875 1.362 0.012", "H 0.834 2.766 1.329"], "saddle 2": ["Si 2.211 -0.957 -1.446", "Si 0.959 -1.585 0.442", "Si -1.411 -1.748 -1.879", "F 1.370 1.960 2.477", "F -0.701 1.609 3.373", "F 2.106 -1.920 1.593", "O 1.159 2.053 -0.146", "O -1.200 1.137 -0.749", "O -2.505 1.172 1.505", "H 2.588 -2.193 -2.185", "H 3.472 -0.310 -0.987", "H 1.516 -0.042 -2.378", "H 0.231 -2.867 0.302", "H 0.122 -0.550 1.076", "H -2.301 -2.760 -1.193", "H -2.240 -1.443 -3.111", "H -0.369 -2.658 -2.488", "H -0.268 1.490 -0.537", "H 1.263 2.042 0.841", "H 0.339 1.782 2.932", "H 1.253 2.982 -0.406", "H -1.718 1.147 0.129", "H -1.140 0.055 -1.070", "H -2.889 0.296 1.671", "H -1.845 1.311 2.234"], "the products' complex": ["Si -1.623 -1.790 1.639", "Si -2.706 -0.115 0.385", "Si 0.295 -1.229 -2.169", "F -3.455 -1.267 -0.708", "F -1.948 1.118 1.540", "F 0.928 2.784 -0.972", "O 2.297 0.069 1.287", "O 0.467 2.060 1.246", "O 2.936 0.918 -1.260", "H -2.351 -2.028 2.923", "H -0.232 -1.413 2.019", "H -1.545 -3.110 0.949", "H -4.034 0.400 0.815", "H -2.004 0.569 -0.734", "H -0.902 -2.032 -2.521", "H 1.491 -1.846 -2.795", "H 0.127 0.153 -2.676", "H -0.451 1.691 1.349", "H 0.682 2.475 0.013", "H 1.813 -0.768 1.211", "H 2.600 0.273 0.367", "H 0.460 -1.215 -0.698", "H 1.094 1.295 1.367", "H 3.793 1.369 -1.300", "H 2.269 1.638 -1.278"]}, "run_times": ["search by a learned potential (OrbMol-v2) plus a model of solvation (25 atoms): 566 s on 32 vCPUs (AMD EPYC).", "convergence of saddles, with the descents to their ends, by B3LYP-D4 in C-PCM water, in PySCF, 4 runs (25 atoms): 450 to 2,581 s each on 8 vCPUs (AMD EPYC).", "relaxation of the lowest candidates by B3LYP-D4 in C-PCM water, in PySCF, 3 runs (25 atoms): 326 to 519 s each on 8 vCPUs (AMD EPYC).", "vibrations by B3LYP-D4 in C-PCM water, in PySCF, 5 runs (25 atoms): 519 to 731 s each on 16 vCPUs (AMD EPYC).", "search by a learned potential (OrbMol-v2) plus a model of solvation, 2 runs (11 to 14 atoms): 46 to 416 s each on 16 vCPUs (AMD EPYC).", "relaxation of the lowest candidates by B3LYP-D4 in C-PCM water, in PySCF, 5 runs (2 to 14 atoms): 12 to 109 s each on 4 vCPUs (AMD EPYC).", "vibrations by B3LYP-D4 in C-PCM water, in PySCF, 5 runs (2 to 14 atoms): 7 to 177 s each on 4 vCPUs (AMD EPYC).", "search by a learned potential (OrbMol-v2) plus a model of solvation, 3 runs (2 to 8 atoms): 11 to 25 s each on 4 vCPUs (AMD EPYC).", "def2-TZVPD single points in PySCF, in four functionals in SMD water, and in ωB97M-V also in C-PCM and a vacuum, 10 runs (2 to 25 atoms): 11 to 820 s each on 4 vCPUs (AMD EPYC)."]}